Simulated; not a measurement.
{"formula": "Pd12Au3Sb", "space_group": "P4/mmm", "property": "band gap", "method": {"name": "HSE06, without phonons or spin–orbit coupling", "program": "dft", "known_error": "In our tests HSE06 closed several narrow gaps, of up to 0.3 eV, and an optical one of 0.75 eV. A zero can also be false where the real crystal has a lower symmetry."}, "notes": ["The run keeps the crystal's symmetry, so it could miss a gap that needs orbitals or charges to order."], "caution": "Some of these results are doubtful; see the notes after them.", "values": {"band_gap_eV": 0.0, "sizes_of_the_largest_moments_within_atomic_spheres_μB": {"Pd": 0.45}}, "structure": {"cell": {"a": 4.007, "c": 15.634}, "sites": [["Pd", "1a", 0, 0, 0], ["Pd", "1b", 0, 0, 0.5], ["Pd", "2g", 0, 0, 0.2491], ["Pd", "4i", 0, 0.5, 0.1245], ["Pd", "4i", 0, 0.5, 0.376], ["Au", "1c", 0.5, 0.5, 0], ["Au", "2h", 0.5, 0.5, 0.2493], ["Sb", "1d", 0.5, 0.5, 0.5]], "relaxed_in": "r²SCAN", "starting_structure": "a calculated one from the Alexandria database"}, "ground_state": {"method": "r²SCAN", "program": "dft", "energy_above_hull_meV_per_atom": 17, "band_gap_eV": 0.0, "band_gap_with_spin_orbit_eV": 0.0, "magnetic_order": "ferromagnetic", "kind_of_order_is_decided_in_this_method": false}, "notes_on_the_results": {"notes": ["Neither spin has a gap at the Fermi level in HSE06.", "HSE06's run for the gap ends with other moments than the ground state's: the net moment per formula unit goes from 1.07 to 2.34 μB.", "The remaining notes are on the crystal's structure and ground state.", "The magnetic order is undecided, since the lowest states are too close to rank with confidence. DFT often gives a metal weak moments that the real one lacks, so this one's may not be real."]}, "run_times": {"this_property": ["HSE06 single point with band energies (16 atoms, 98 k-points, bands at 13 k-points, spin-polarised): 74 s on 32 vCPUs (AMD EPYC)."]}}